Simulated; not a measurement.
{"material": "amorphous SiO₂/largely crystalline HfO₂ with an oxide layer of 75% Pb and 25% Sc", "family": "dipole layers between amorphous silica and largely crystalline hafnia", "design": {"dopant": "Sc", "codopant": "Pb", "share": 75}, "added_cations_1e14_per_cm2": {"Pb": 5.44, "Sc": 1.81}, "method": "Learned potentials made this structure. NEP89 quenched the two films, and PET-MAD relaxed them, and then, with every mass set to 25 u, melted the middle of the stack at 5000 K, held it at 3200 K for 4.5 ps, cooled it to 1400 K in 9 ps and then to 100 K, and relaxed it. r²SCAN at 500 eV (PAW, Γ point, dipole correction) then relaxed it for up to 12 steps, towards 0.12 eV/Å. Atoms tagged 0 stayed where the potentials put them, and those tagged 2 moved as one body. The undoped stacks' and crystalline oxides' values were calculated beforehand in the DFT code, with the same PAW files. A threshold shift is the vacuum step of a blank, which is the same stack with a layer of HfO₂, less this stack's.", "check_against_measurements": "This method missed its check: for six elements, differences between mean shifts were 0.32 V off, where 0.25 was allowed and predicting no change gives 0.44. That supports a large change's direction, and not its size. The other quantities are unchecked. No measured shift was compared for Pb. Measured with Sc alone, in other stacks: −0.05 V for a whole film of its oxide, with fixed charge taken out (Adachi et al., ECS Transactions 11(4), 157, 2007).", "limits": "There is no silicon channel, gate metal or fixed charge, and the layer was put at the interface by hand. The potentials have no explicit long-range electrostatics. PET-MAD's energies favour large dipoles more than r²SCAN's do, so it probably exaggerates differences between layers. The slab's free faces can set its gap. The melt's height is fixed by an assumed volume for each oxide, which the added thickness mostly repeats.", "note": "This is one small glass. Its step scatters from glass to glass by 0.6 to 1.2 V, depending on the layer, so only the mean of many is a prediction. A state's shares are as the DFT code divides it among the atoms, and another division would give other shares.", "zero_of_the_shifts": "The blank only adds HfO₂ to HfO₂, which should shift nothing, yet its vacuum step lies 0.26 ± 0.05 V from that of the stack with no layer, for an unknown cause. So the zero of these shifts is unsure by about that much, and those from the blank were mostly more negative than the measured ones.", "threshold_shift_of_all_cells_V": {"mean": -0.781, "standard_error": 0.069, "cells": 127, "mean_from_the_stack_with_no_layer": -0.507}, "r2SCAN": {"vacuum_step_hafnia_less_silica_eV": -1.226, "slab_gap_eV": 3.146, "highest_filled_state_shares": {"O": 0.72, "Si": 0.01, "Hf": 0.02, "Pb": 0.24, "Sc": 0.02}, "lowest_empty_state_shares": {"O": 0.37, "Si": 0.02, "Hf": 0.01, "Pb": 0.6, "Sc": 0.01}, "threshold_shift_V": -0.345, "largest_force_left_eV_per_angstrom": 0.309, "dopants": {"Pb": {"effective_coordination_number": 3.14, "oxygen_bond_angstrom": 2.329, "share_of_its_oxygens_on_Si": 0.47, "share_of_its_oxygens_on_Hf": 0.47}, "Sc": {"effective_coordination_number": 4.64, "oxygen_bond_angstrom": 2.075, "share_of_its_oxygens_on_Si": 0.22, "share_of_its_oxygens_on_Hf": 0.67}}, "Si_O_Si_bridges": 44, "oxygens_on_one_Si": 8, "O_O_bonds": 0}, "structure_from_the_learned_potentials": {"cell_angstrom": [10.5, 10.5, 29.0], "elements": "O Si Si O O Si Si O O Si O O O O O O Si Si O O O O O Si O O O O O Si O O Si Si Si O O O O O Si O Si O O Si O Si O O O O O O Si Si Si O Si O Si O O O O O Si Si Si O O O O O O O Hf O O Hf Hf O Hf O Hf O O Hf O O O Hf O O Hf O Hf O O Hf O O O O Hf O O O Hf Hf O O O Hf O Hf O Hf O O O Hf O Hf O Hf O O O Hf O O Hf O O Hf O Hf O O O Hf O O O O O O O Pb O O Sc Pb O O Pb Pb Sc Pb Pb", "tags": "01110110100100100000110011110000010110001101001101000110001101001101100012212112121121211212222111121122221221122221211121122112121112212211212211111111111111111", "positions_angstrom": [[3.617, 1.126, 7.165], [1.072, 3.027, 13.028], [6.816, 1.694, 10.737], [7.922, 0.902, 9.89], [2.63, 7.328, 5.338], [6.753, 6.704, 11.851], [3.655, 1.653, 13.372], [6.095, 4.151, 5.575], [4.008, 9.345, 10.042], [1.507, 3.139, 5.961], [9.418, 0.23, 5.792], [3.194, 1.437, 9.62], [2.141, 4.634, 5.722], [0.182, 6.115, 5.784], [6.253, 2.969, 9.928], [10.441, 2.784, 5.628], [6.279, 2.517, 5.765], [1.749, 6.162, 6.114], [7.219, 9.412, 6.643], [8.988, 1.961, 7.715], [4.426, 2.96, 12.816], [2.129, 2.176, 13.91], [2.459, 2.173, 5.064], [8.832, 9.543, 6.744], [7.823, 6.751, 10.571], [5.574, 0.697, 10.874], [1.253, 10.026, 11.055], [1.089, 7.627, 12.338], [9.32, 8.074, 6.348], [2.61, 7.685, 8.434], [4.846, 8.746, 6.105], [6.202, 2.205, 7.364], [6.778, 5.261, 6.565], [0.485, 0.938, 11.123], [9.443, 6.507, 6.72], [0.007, 1.293, 9.639], [3.371, 0.592, 12.122], [1.699, 2.822, 7.556], [9.465, 6.393, 8.351], [7.808, 2.2, 5.313], [0.883, 8.453, 10.982], [5.398, 7.365, 11.115], [3.26, 8.761, 5.881], [9.911, 8.202, 10.342], [5.09, 1.649, 5.048], [9.194, 1.832, 6.09], [4.447, 0.88, 14.519], [3.994, 0.387, 10.646], [9.324, 9.931, 8.243], [10.179, 5.619, 10.788], [3.969, 6.852, 8.747], [2.619, 8.9, 7.359], [6.53, 4.688, 8.065], [1.389, 4.608, 12.867], [8.89, 1.674, 13.109], [3.077, 2.262, 8.192], [6.088, 8.315, 7.011], [6.265, 6.781, 6.521], [9.299, 6.732, 9.949], [9.971, 2.916, 13.41], [3.602, 1.123, 5.534], [7.576, 2.137, 12.148], [8.343, 5.433, 6.221], [1.749, 6.509, 7.722], [1.214, 2.342, 11.531], [7.247, 7.502, 13.173], [5.746, 3.326, 8.442], [9.159, 0.891, 8.888], [4.876, 7.959, 9.735], [5.972, 8.356, 8.644], [3.092, 10.142, 5.031], [4.138, 3.494, 8.292], [3.008, 9.668, 16.476], [0.198, 7.884, 21.945], [0.247, 9.635, 23.9], [1.326, 9.667, 20.291], [1.613, 9.633, 22.425], [3.621, 2.221, 16.898], [4.113, 2.688, 19.996], [6.862, 2.627, 22.444], [10.454, 7.945, 19.863], [5.45, 0.882, 21.955], [7.911, 2.658, 18.627], [9.374, 6.302, 19.488], [9.454, 4.378, 23.536], [1.294, 0.918, 18.26], [8.306, 9.631, 23.966], [10.494, 4.368, 19.747], [6.662, 2.673, 20.305], [7.973, 4.376, 22.157], [6.557, 4.295, 18.207], [6.862, 6.128, 22.443], [3.048, 9.632, 23.96], [8.308, 6.131, 23.965], [1.613, 2.632, 22.423], [6.265, 9.662, 20.245], [5.476, 7.74, 19.849], [4.136, 6.105, 20.128], [8.408, 1.11, 14.495], [6.865, 9.629, 22.439], [1.197, 7.875, 18.302], [6.154, 9.573, 16.435], [5.492, 2.627, 23.916], [5.446, 4.376, 21.957], [1.612, 6.134, 22.425], [2.728, 7.884, 22.141], [1.309, 6.127, 20.307], [7.976, 7.879, 22.152], [9.452, 7.88, 23.535], [5.243, 4.424, 19.819], [3.859, 0.366, 18.832], [5.448, 7.872, 21.957], [8.306, 2.626, 23.969], [9.454, 0.88, 23.534], [5.492, 6.125, 23.916], [2.41, 9.576, 18.36], [0.196, 4.382, 21.944], [5.366, 1.014, 19.874], [8.801, 9.172, 16.444], [9.278, 9.544, 19.536], [0.249, 2.633, 23.901], [2.678, 2.656, 18.543], [3.796, 8.107, 18.787], [4.195, 4.381, 23.538], [5.491, 9.629, 23.906], [2.632, 6.214, 18.653], [6.467, 1.125, 18.166], [2.73, 0.881, 22.139], [9.314, 2.58, 20.069], [4.195, 7.88, 23.538], [6.662, 6.028, 20.253], [7.785, 6.371, 16.264], [10.432, 0.854, 19.742], [2.726, 4.385, 22.142], [0.248, 6.131, 23.902], [7.596, 9.743, 17.847], [0.201, 0.887, 21.944], [4.196, 0.88, 23.536], [1.308, 2.59, 20.291], [1.43, 4.343, 18.386], [7.979, 0.879, 22.149], [7.832, 5.915, 18.138], [3.049, 2.632, 23.952], [3.049, 6.134, 23.957], [2.72, 6.289, 16.606], [9.116, 4.22, 18.143], [6.453, 5.161, 12.123], [5.102, 6.972, 15.284], [6.962, 7.829, 18.446], [4.245, 4.79, 16.035], [1.889, 7.814, 9.864], [9.024, 1.066, 17.95], [6.849, 7.821, 15.257], [3.102, 7.891, 15.029], [3.891, 4.542, 18.251], [9.772, 0.669, 12.17], [10.061, 0.388, 15.906], [1.85, 5.062, 10.679], [4.583, 0.487, 16.428], [6.274, 3.737, 13.678], [10.094, 6.189, 13.127]]}, "structure_after_r2SCAN": {"cell_angstrom": [10.5, 10.5, 29.0], "elements": "O Si Si O O Si Si O O Si O O O O O O Si Si O O O O O Si O O O O O Si O O Si Si Si O O O O O Si O Si O O Si O Si O O O O O O Si Si Si O Si O Si O O O O O Si Si Si O O O O O O O Hf O O Hf Hf O Hf O Hf O O Hf O O O Hf O O Hf O Hf O O Hf O O O O Hf O O O Hf Hf O O O Hf O Hf O Hf O O O Hf O Hf O Hf O O O Hf O O Hf O O Hf O Hf O O O Hf O O O O O O O Pb O O Sc Pb O O Pb Pb Sc Pb Pb", "tags": "01110110100100100000110011110000010110001101001101000110001101001101100012212112121121211212222111121122221221122221211121122112121112212211212211111111111111111", "positions_angstrom": [[3.617, 1.126, 7.165], [0.853, 2.87, 13.115], [6.74, 1.67, 10.733], [7.82, 0.879, 9.846], [2.63, 7.328, 5.338], [6.597, 6.473, 11.672], [3.452, 1.502, 13.324], [6.095, 4.151, 5.575], [3.954, 9.342, 9.978], [1.507, 3.139, 5.961], [9.418, 0.23, 5.792], [3.14, 1.434, 9.61], [2.141, 4.634, 5.722], [0.182, 6.115, 5.784], [6.212, 2.949, 9.922], [10.441, 2.784, 5.628], [6.279, 2.517, 5.765], [1.749, 6.162, 6.114], [7.219, 9.412, 6.643], [8.988, 1.961, 7.715], [4.148, 2.868, 12.88], [1.938, 2.01, 13.972], [2.459, 2.173, 5.064], [8.832, 9.543, 6.744], [7.688, 6.505, 10.426], [5.484, 0.689, 10.897], [1.004, 9.842, 11.335], [1.131, 7.236, 12.188], [9.32, 8.074, 6.348], [2.61, 7.685, 8.434], [4.846, 8.746, 6.105], [6.202, 2.205, 7.364], [6.778, 5.261, 6.565], [0.258, 0.771, 11.266], [9.443, 6.507, 6.72], [-0.083, 1.138, 9.746], [3.21, 0.489, 12.05], [1.699, 2.822, 7.556], [9.465, 6.393, 8.351], [7.808, 2.2, 5.313], [0.786, 8.287, 10.998], [5.373, 7.437, 11.105], [3.26, 8.761, 5.881], [9.781, 8.006, 10.47], [5.09, 1.649, 5.048], [9.194, 1.832, 6.09], [4.193, 0.674, 14.466], [3.923, 0.372, 10.608], [9.324, 9.931, 8.243], [10.058, 5.419, 10.798], [3.969, 6.852, 8.747], [2.619, 8.9, 7.359], [6.53, 4.688, 8.065], [1.195, 4.45, 13.008], [8.632, 1.61, 13.171], [3.077, 2.262, 8.192], [6.088, 8.315, 7.011], [6.265, 6.781, 6.521], [9.22, 6.548, 9.95], [9.754, 2.8, 13.521], [3.602, 1.123, 5.534], [7.443, 2.134, 12.138], [8.343, 5.433, 6.221], [1.749, 6.509, 7.722], [0.998, 2.16, 11.658], [7.241, 7.039, 13.058], [5.746, 3.326, 8.442], [9.099, 0.876, 8.897], [4.853, 7.979, 9.708], [5.972, 8.356, 8.644], [3.092, 10.142, 5.031], [4.138, 3.494, 8.292], [2.304, 8.908, 16.073], [-0.669, 7.035, 21.569], [-0.62, 8.786, 23.524], [0.468, 8.811, 19.898], [0.746, 8.785, 22.049], [2.811, 1.403, 16.664], [3.272, 1.824, 19.725], [5.994, 1.778, 22.067], [9.673, 7.092, 19.471], [4.583, 0.033, 21.579], [7.068, 1.826, 18.239], [8.547, 5.459, 19.13], [8.586, 3.529, 23.159], [0.411, 0.058, 17.869], [7.438, 8.782, 23.589], [9.638, 3.538, 19.368], [5.819, 1.828, 19.912], [7.106, 3.528, 21.78], [5.689, 3.475, 17.804], [5.994, 5.279, 22.067], [2.181, 8.783, 23.583], [7.44, 5.282, 23.589], [0.745, 1.784, 22.046], [5.456, 8.833, 19.839], [4.648, 6.902, 19.466], [3.321, 5.29, 19.73], [8.049, 1.008, 14.512], [5.998, 8.78, 22.062], [0.387, 7.013, 17.874], [5.33, 8.694, 16.116], [4.624, 1.778, 23.539], [4.579, 3.528, 21.581], [0.744, 5.285, 22.048], [1.86, 7.035, 21.765], [0.479, 5.292, 19.923], [7.109, 7.03, 21.775], [8.584, 7.031, 23.159], [4.413, 3.572, 19.474], [2.956, -0.466, 18.548], [4.58, 7.024, 21.58], [7.439, 1.778, 23.592], [8.586, 0.031, 23.158], [4.625, 5.276, 23.54], [1.589, 8.73, 17.886], [-0.671, 3.533, 21.567], [4.5, 0.174, 19.524], [7.918, 8.43, 16.066], [8.437, 8.654, 19.138], [-0.618, 1.784, 23.524], [1.806, 1.804, 18.296], [2.968, 7.3, 18.415], [3.327, 3.532, 23.161], [4.624, 8.78, 23.53], [1.845, 5.376, 18.26], [5.566, 0.29, 17.766], [1.863, 0.032, 21.763], [8.457, 1.727, 19.693], [3.328, 7.031, 23.161], [5.821, 5.185, 19.892], [7.368, 5.621, 15.988], [9.566, -0.017, 19.377], [1.859, 3.537, 21.765], [-0.62, 5.282, 23.525], [6.748, 8.944, 17.55], [-0.666, 0.038, 21.567], [3.329, 0.031, 23.159], [0.438, 1.73, 19.927], [0.549, 3.491, 17.998], [7.111, 0.03, 21.772], [7.034, 5.09, 17.791], [2.182, 1.783, 23.576], [2.182, 5.285, 23.58], [2.256, 5.418, 16.279], [8.263, 3.367, 17.795], [6.02, 5.003, 11.824], [4.881, 6.0, 14.691], [6.117, 6.976, 18.052], [3.509, 3.476, 15.826], [1.794, 7.904, 9.792], [8.161, 0.197, 17.629], [6.48, 7.156, 15.024], [2.87, 6.927, 14.733], [2.979, 3.606, 18.033], [9.505, 0.552, 12.278], [9.376, -0.421, 15.628], [1.861, 5.199, 10.952], [3.891, -0.278, 16.157], [5.933, 3.994, 13.699], [9.836, 5.945, 13.116]]}, "run_times": ["melt and quench of 2 cells with the learned potential PET-MAD, 64 runs (161 atoms): 2,574 to 8,389 s each on 4 vCPUs (AMD EPYC, Intel Xeon).", "r²SCAN relaxation, 128 runs (161 atoms): 114 to 1,259 s each on 16 vCPUs (AMD EPYC, Intel Xeon).", "HSE06 single point, 4 runs (161 atoms): 429 to 962 s each on 16 vCPUs (AMD EPYC, Intel Xeon)."]}